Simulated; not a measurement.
{"series": "CH2CHCH2O* → CH2CHCH2* + O*, on the clean faces of conductors", "what_changes": "the face", "about": "These values are gathered from the members' own records, and the series may have further members that aren't given here. A pair of members is compared in the methods that have both. The methods disagree on it if two put it in opposite orders, each by more than any stated margin, and it's otherwise too close to tell if one is within that margin. Signs are counted likewise. A percentage is null where the mean size is within the margin. Agreement between methods doesn't show that they're right.", "quantities": [{"quantity": "the reaction's energy, in eV", "methods_and_checks": ["Plane-wave PAW DFT. rev-vdW-DF2 made the structures and vibrations, from starts that learned potentials proposed, and r²SCAN+rVV10, optB88-vdW and RPBE are single points on those structures. optB88-vdW is close kin to rev-vdW-DF2, so their agreement shows little, and RPBE has no dispersion, so it binds large fragments too weakly. A star marks what is adsorbed. Each fragment is alone in its cell on a clean face, where a film that grows is crowded and rough. Energies are electronic, with no zero-point energy unless they say so. Against 9 binding energies of H, O and small molecules on Ru, Rh and Ir, derived from measurements, the mean absolute error was 0.33 eV (29% of the mean size) in rev-vdW-DF2, 0.49 (43%) in r²SCAN+rVV10, 0.33 (29%) in optB88-vdW and 0.29 (25%) in RPBE. In rev-vdW-DF2, all of them were too strong. RPBE's error is mostly that of NH₃ and two alkanes, which it binds too weakly or not at all. In rev-vdW-DF2, 7 differences between them of over 0.2 eV (0.61 on average) were 25% off, and 100% had the right sign. So rev-vdW-DF2 missed our pass mark (0.2 eV and 25%, with differences under 50% off and 85% right in sign). Trends between faces are barely tested. No measured case had a halogen, a precursor or a large ligand, or was on Mo or a compound."], "members": [{"member": "Co(0001)", "rev-vdW-DF2": -0.81, "r²SCAN+rVV10": -0.89, "optB88-vdW": -0.74, "RPBE": -0.7}, {"member": "Cu(111)", "rev-vdW-DF2": 0.22, "r²SCAN+rVV10": 0.09, "optB88-vdW": 0.24, "RPBE": 0.27}, {"member": "Ni(111)", "rev-vdW-DF2": -0.69, "r²SCAN+rVV10": -0.59, "optB88-vdW": -0.6, "RPBE": -0.55}, {"member": "Rh(111)", "rev-vdW-DF2": -0.72, "r²SCAN+rVV10": -0.77, "optB88-vdW": -0.72, "RPBE": -0.71}, {"member": "Ru(0001)", "rev-vdW-DF2": -0.97, "r²SCAN+rVV10": -1.09, "optB88-vdW": -0.9, "RPBE": -0.82}], "agreement": {"margin": 0.05, "all methods but RPBE": {"on_each_member's_sign": {"agree": 5, "disagree": 0}, "on_each_pair's_order": {"agree": 8, "disagree": 0, "too_close_to_tell": 2}}, "all methods": {"on_each_member's_sign": {"agree": 5, "disagree": 0}, "on_each_pair's_order": {"agree": 8, "disagree": 0, "too_close_to_tell": 2}}, "r²SCAN+rVV10 against rev-vdW-DF2": {"on_each_member's_sign": {"agree": 5, "disagree": 0}, "on_each_pair's_order": {"agree": 9, "disagree": 0, "too_close_to_tell": 1}, "mean_difference": -0.056, "mean_absolute_difference_as_percent_of_the_mean_size": 14.1, "mean_absolute_difference_in_changes_between_members_as_percent_of_their_mean_size": 21.2}, "optB88-vdW against rev-vdW-DF2": {"on_each_member's_sign": {"agree": 5, "disagree": 0}, "on_each_pair's_order": {"agree": 8, "disagree": 0, "too_close_to_tell": 2}, "mean_difference": 0.05, "mean_absolute_difference_as_percent_of_the_mean_size": 7.3, "mean_absolute_difference_in_changes_between_members_as_percent_of_their_mean_size": 9.2}, "RPBE against rev-vdW-DF2": {"on_each_member's_sign": {"agree": 5, "disagree": 0}, "on_each_pair's_order": {"agree": 8, "disagree": 0, "too_close_to_tell": 2}, "mean_difference": 0.092, "mean_absolute_difference_as_percent_of_the_mean_size": 13.5, "mean_absolute_difference_in_changes_between_members_as_percent_of_their_mean_size": 14.8}}}, {"quantity": "the barrier, as the rise from the reactants to the highest of them, the top and the products, in eV", "methods_and_checks": ["Plane-wave PAW DFT. rev-vdW-DF2 made the structures and vibrations, from starts that learned potentials proposed, and r²SCAN+rVV10, optB88-vdW and RPBE are single points on those structures. optB88-vdW is close kin to rev-vdW-DF2, so their agreement shows little, and RPBE has no dispersion, so it binds large fragments too weakly. A star marks what is adsorbed. Each fragment is alone in its cell on a clean face, where a film that grows is crowded and rough. Energies are electronic, with no zero-point energy unless they say so. Against 15 barriers of small molecules on Ru, Rh, Ir and NiAl, derived from measurements (three are those of functionals that match molecular beams, one of them RPBE), the mean absolute error was 0.41 eV (46% of the mean size) in rev-vdW-DF2, 0.50 (55%) in r²SCAN+rVV10, 0.35 (39%) in optB88-vdW and 0.16 (18%) in RPBE. On average rev-vdW-DF2 put the 7 from the gas 0.56 eV (77%) too low, the 5 splittings on the surface 0.29 eV (31%) too low and the 3 recombinations 0.28 eV (22%) too high. In rev-vdW-DF2, 29 differences between them of over 0.2 eV (0.87 on average) were 58% off, and 86% had the right sign. So rev-vdW-DF2 missed our pass mark (0.2 eV and 25%, with differences under 50% off and 85% right in sign). RPBE met it. Trends between faces are barely tested. No measured case had a halogen, a precursor or a large ligand, or was on Mo or a silicide."], "members": [{"member": "Co(0001)", "rev-vdW-DF2": 0.47, "r²SCAN+rVV10": 0.58, "optB88-vdW": 0.45, "RPBE": 0.49}, {"member": "Cu(111)", "rev-vdW-DF2": 0.78, "r²SCAN+rVV10": 0.86, "optB88-vdW": 0.74, "RPBE": 0.71}, {"member": "Ni(111)", "rev-vdW-DF2": 0.48, "r²SCAN+rVV10": 0.66, "optB88-vdW": 0.47, "RPBE": 0.5}, {"member": "Rh(111)", "rev-vdW-DF2": 0.71, "r²SCAN+rVV10": 0.82, "optB88-vdW": 0.67, "RPBE": 0.69}, {"member": "Ru(0001)", "rev-vdW-DF2": 0.6, "r²SCAN+rVV10": 0.69, "optB88-vdW": 0.55, "RPBE": 0.61}], "agreement": {"margin": 0.05, "all methods but RPBE": {"on_each_member's_sign": {"agree": 5, "disagree": 0}, "on_each_pair's_order": {"agree": 7, "disagree": 0, "too_close_to_tell": 3}}, "all methods": {"on_each_member's_sign": {"agree": 5, "disagree": 0}, "on_each_pair's_order": {"agree": 7, "disagree": 0, "too_close_to_tell": 3}}, "r²SCAN+rVV10 against rev-vdW-DF2": {"on_each_member's_sign": {"agree": 5, "disagree": 0}, "on_each_pair's_order": {"agree": 7, "disagree": 0, "too_close_to_tell": 3}, "mean_difference": 0.114, "mean_absolute_difference_as_percent_of_the_mean_size": 18.7, "mean_absolute_difference_in_changes_between_members_as_percent_of_their_mean_size": 25.9}, "optB88-vdW against rev-vdW-DF2": {"on_each_member's_sign": {"agree": 5, "disagree": 0}, "on_each_pair's_order": {"agree": 9, "disagree": 0, "too_close_to_tell": 1}, "mean_difference": -0.032, "mean_absolute_difference_as_percent_of_the_mean_size": 5.3, "mean_absolute_difference_in_changes_between_members_as_percent_of_their_mean_size": 11.8}, "RPBE against rev-vdW-DF2": {"on_each_member's_sign": {"agree": 5, "disagree": 0}, "on_each_pair's_order": {"agree": 8, "disagree": 0, "too_close_to_tell": 2}, "mean_difference": -0.008, "mean_absolute_difference_as_percent_of_the_mean_size": 4.6, "mean_absolute_difference_in_changes_between_members_as_percent_of_their_mean_size": 25.9}}}]}